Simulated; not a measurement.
{"formula": "PdPoBr2", "space_group": "P2_1/m", "property": "band gap", "method": {"name": "HSE06, without phonons or spin–orbit coupling, but for the values that name the coupling", "program": "dft", "known_error": "In our tests on nine compounds of Pd, Pt or Ir without moments, none an oxide, fluoride or chloride, HSE06 missed the measured gap by 0.3 eV on average, either way."}, "notes": ["HSE06's band edges were sought on its k-mesh, at points where the ground state's bands lie at or near their edges, and where its own levels pointed to a narrower gap. So a place that symmetry doesn't fix is usually taken from those bands, and is only rough.", "The change that spin–orbit coupling makes to the gap is from HSE06 made self-consistent with it.", "Coordinates of k are in the reciprocal axes of the conventional cell.", "The remaining notes are on the crystal's structure and ground state.", "Nearly all the compounds of Po from which the hull is built are copies of like elements' compounds, so a missing competing phase is likelier than usual."], "values": {"band_gap_eV": 0.87, "gap_type": "indirect", "valence_top_at": "Γ", "conduction_bottom_at": "near k = (0, 0.45, 0)", "least_direct_gap_eV": 1.41, "least_direct_gap_at": "near k = (0.19, 0.19, 0.31)", "band_gap_with_spin_orbit_eV": 0.81, "least_direct_gap_with_spin_orbit_eV": 1.2}, "structure": {"cell": {"a": 6.889, "b": 3.97, "c": 8.483, "beta": 110.74}, "sites": [["Pd", "2e", 0.2308, 0.25, 0.4799], ["Po", "2e", 0.512, 0.25, 0.3302], ["Br", "2e", 0.0294, 0.25, 0.6889], ["Br", "2e", 0.7089, 0.25, 0.9338]], "relaxed_in": "r²SCAN+rVV10", "starting_structure": "a guess, made by putting other elements into another crystal's structure, with its cell estimated from like compounds, by learned potentials and a fit to DFT's volumes"}, "ground_state": {"method": "r²SCAN+rVV10", "program": "dft", "energy_above_hull_meV_per_atom": 0, "band_gap_eV": 0.6, "band_gap_with_spin_orbit_eV": 0.55, "magnetic_order": "none"}, "notes_on_the_results": {"notes": ["The remaining notes are on the crystal's structure and ground state.", "The crystal's relaxation began in space group P-1 with 8 atoms in the primitive cell, and ended within 0.03 Å of the higher symmetry of space group P2_1/m."]}, "run_times": {"this_property": ["HSE06 single point with band energies, 2 runs (8 atoms): 29 s (24 k-points, bands at 2 k-points) and 57 s (72 k-points, bands at 7 k-points) on 16 vCPUs (Intel Xeon).", "HSE06 single point (8 atoms, 72 k-points): 91 s on 16 vCPUs (Intel Xeon).", "HSE06+SOC single point with band energies (8 atoms, 24 k-points, bands at 2 k-points): 7.2 min on 16 vCPUs (Intel Xeon).", "Together these used 2.7 vCPU-hours."]}}